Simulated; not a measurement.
{"defect": "a dangling bond on Si, backed by two N and one O", "passivant": "SH", "place": "3.4 Å into the amorphous Si₂N₂O from interface 2, Si(001) under Si₂N₂O", "stack": "Si₂N₂O on Si(001)", "series": ["one dangling bond's passivants (at H176, a dangling bond on Si, backed by two N and one O) in a stack of Si₂N₂O on Si(001), by the passivant", "SH on the dangling bonds in a stack of Si₂N₂O on Si(001)"], "model": "The clean cell has 244 atoms and is 11.5 × 11.5 Å in the plane. It repeats 18 Å of Si and 10 Å of amorphous Si₂N₂O, with no vacuum. In the plane the Si has r²SCAN's lattice constant (a = 5.444 Å). The film is one small, fully bonded network of about 2.9 g/cm³, which stands in for the glass. The channel's atoms with one, two and three bonds to O or N number 2, 6 and 1 at interface 1, and 2, 6 and 1 at interface 2. The cell is one of 48 networks that were annealed by switching bonds under a model of springs, with eight H atoms on chosen sorts of site. The learned potential PET-MAD relaxed the lowest, and r²SCAN chose among eight for a low energy, a clean gap, a small field in the channel and a usual density. The first choice broke bonds as it aged, and this is a later one. The cell was aged until 47 anneals and pushes with PET-MAD proposed nothing that r²SCAN put 0.01 eV lower. r²SCAN then relaxed its atoms and its period. A real interface has many local structures, and this is only one.", "method": "Plane-wave PAW DFT in our DFT code, with waves that fade out about a cutoff of 510 eV and end at 561, the one k-point (¼, ¼, ¼) and 0.01 eV of Gaussian smearing. The meta-GGA r²SCAN and the screened hybrid HSE06 each relaxed all the atoms, at a fixed lattice. The learned potential PET-MAD, which knows no charge, relaxed 12 starts of the bare defect and 48 with the passivant, and proposed their forms. Rough neutral single points, and then the relaxed states' orbitals, suggested which charges could be stable with the Fermi level between about -1.6 and 2.7 eV on HSE06's scale below. No charge past ±4 was tried, nor past ±2 in a cell that differs from the clean one only by an O atom or an added H. r²SCAN relaxed the likeliest forms, and any that were built by rule, with the charge +1, 0 or −1 when bare and +1 or 0 with the passivant. In each charge that the passivated one held, it also relaxed any new form among the lowest two that another learned potential found from those forms and 32 or more distortions. For the passivated defect that search had two rounds, whose starts and forms are counted together, repeats included. The second had more and other distortions, and handed up to twice as many forms to r²SCAN. HSE06 relaxed the lowest of them, and further starts. Each charge's lowest state was then solved again with a free spin and a search for lower electronic states. A charge counts only if it stays at the defect, and its periodic images are removed by this study's own solution of Komsa and Pasquarello's model for layered dielectrics. The single points are only of the charges that HSE06 holds. So small a cell can't show a shallow level. A layer's band edges are calculated apart, in the same functional on a k-mesh, and lined up by the potential at its inner atoms. They are the bulk material's, and lack a thin layer's confinement, though a monolayer's are those of the lone sheet. A crystal's have r²SCAN's shift from spin–orbit coupling, which nothing else has, and a glass's lie in the tails of its bands. No energy has vibrations or temperature.", "known_errors": "Against 10 measured activation energies of H₂'s reaction with dangling bonds and of the H's loss, with zero-point terms, HSE06 was 0.35 eV off on average (16% of their size). That missed our marks, but beat predicting no change between like cases. The others' mean misses were: HISS 0.36 eV (17%), r²SCAN 0.39 eV (18%). At the Si and Ge of a channel, its barriers counted from H₂ in the gas were on average 0.33 eV too low (21%), and its energies to free an H atom 0.48 eV too high (18%). Some of the measured barriers count from H₂ dissolved in the oxide, which could move that first error by 0.1 eV (6%) either way. Those are all in Si, SiGe, SiC or SiO₂, and no other material's, passivant's or step's energy was checked. r²SCAN's anharmonic X–H stretches were on average 2.6% from 12 measured ones, some of them on free surfaces. That failed our check, as it did no better between like cases than predicting no change. Against 10 measured levels of dangling bonds at Si and SiC under SiO₂, HSE06 was 0.58 eV off on average (28% of the gap). That failed our check, as it did no better between like cases than predicting no change. On Si its +1/0 levels were on average 0.31 eV too low (28%), and its 0/−1 levels 0.13 eV too high (12%). On SiC those of a C adatom over a second-layer C, which may not be the measured centre, were 2.01 eV too high (62%). Against 46 measured levels of main-group defects in bulk crystals, placed in the middle of such stacks' channels, HSE06 gave a value for 43, and was 0.13 eV off on average (7% of the gap). That missed our marks, but beat predicting no change between like cases. Against 24 measured levels of transition metals placed likewise, HSE06 was 0.18 eV off on average (13% of the gap). That passed our check. Against 9 measured levels in insulators, which are less surely assigned, HSE06 gave a value for 7, and was 0.54 eV off on average (8% of the insulator's calculated gap), mostly too low. That missed our marks, but beat predicting no change between like cases. Against 36 measured valence offsets at insulators, HSE06 was 0.73 eV off on average (36% of their size), mostly too low. That missed our marks, but beat predicting no change between like cases. HSE06's isotropic hyperfine couplings were a median of 22% from 9 measured ones. That missed our marks, but beat predicting no change between like cases. A 4×4 k-mesh moved r²SCAN's formation energies of seven defects by up to 0.03 eV (about 1%) in a stack on Si that is 12 Å wide, and a Si vacancy's by 0.18 eV (about 5%) in one of 11 Å. The search for forms had one round unless the method says two, and it can miss a lower one, above all in a glass. After one round, a harder search put some charge over 0.1 eV lower in r²SCAN in 18 of 70 random defects, by 0.55 eV on average (19% of those formation energies) and up to 1.3. After two, a third round did so in 8 of 50 others, by 0.47 eV on average (23% of those formation energies) and up to 1.0. A state with fewer than two unpaired electrons had our DFT code's light search for lower electronic states, and its standard one lowered none of 180 such states. In 139 defects, VASP's r²SCAN levels on the same structures differed by 0.02 eV on average (0.8% of the first layer's HSE06 gap). In 73 cases drawn at random, a wider search from another seed found a passivated form over 0.1 eV lower in r²SCAN for 21, by up to 3.44 eV (74% of its binding energy). In 69 cases, VASP's r²SCAN binding energy on the same structures differed by 0.03 eV on average (0.5%).", "notes": ["The stack was built round an H atom at this site, so a larger passivant may have less room than one that was there as the insulator grew.", "In each charge the search preferred forms in which the passivant stays as a cap on that atom. One with other bonds can be lower.", "Bare: The defect may have further levels in its own layer's wider gap, since a charge whose orbital lies in the bands of Si can't be kept on it here.", "Bare: At a level outside the gap of Si, one of the two charges would in time give its carrier to those bands. It stays at the defect here, since this thin cell's gap is wider or its own atoms hold it.", "With the passivant: Other charges were tried only in r²SCAN, which gave none that HSE06 took up. This cell can't show a shallow level.", "With the passivant: The defect may have further levels in its own layer's wider gap, since a charge whose orbital lies in the bands of Si can't be kept on it here.", "With the passivant: In charge 0 it lies 2.3 Å into the amorphous Si₂N₂O from interface 2, Si(001) under Si₂N₂O.", "Bare: In a separate study of the same states, a cell of twice the area moved HSE06's level 0/−1 by -0.14 eV (12% of the gap). So the levels aren't converged to better than that."], "conventions": "Edges, levels and orbitals count from each functional's own valence edge of Si, where that layer comes nearest to the bare defect. A built-in field makes that edge vary with depth, which moves any energy that changes the charge. A binding energy is what it takes to remove the passivant, and a reaction energy is negative where passivation gives energy off. A solid element has its r²SCAN structure, a dense k-mesh, and no spin unless it's Cr, Mn, Fe, Co or Ni. An energy at an edge or at mid-gap has the Fermi level there in Si, and each defect in its lowest held charge. Atoms keep their numbers in the clean stack, added ones follow those, and z runs across the layers. Each near atom is at its periodic image nearest the defect, so a bond may cross the cell's edge. An IAO charge is an atom's charge in our DFT code's intrinsic atomic orbitals.", "band_edges_eV": {"HSE06": {"Si": {"valence": 0.0, "conduction": 1.13}, "amorphous Si₂N₂O": {"valence": -1.66, "conduction": 3.35}}, "HISS": {"Si": {"valence": 0.0, "conduction": 1.41}, "amorphous Si₂N₂O": {"valence": -1.96, "conduction": 3.93}}, "TASK": {"Si": {"valence": 0.0, "conduction": 1.0}, "amorphous Si₂N₂O": {"valence": -1.54, "conduction": 3.76}}, "r²SCAN": {"Si": {"valence": 0.0, "conduction": 0.76}, "amorphous Si₂N₂O": {"valence": -1.3, "conduction": 2.77}}, "G₀W₀ from HSE06, in the bulk crystal, on HSE06's scale, with no like correction to the defect's levels": {"known_error": "G₀W₀'s edges aren't shown to be better than the hybrids'. It has no vertex terms or vibrations, its gap of Si is 1.41 eV, or 26% over the 1.12 measured at room temperature, and a start from r²SCAN made seven crystals' gaps 6 to 15% narrower.", "Si": {"valence": -0.55, "conduction": 0.86}}}, "binding_energy_eV": {"against a free SH radical": {"with both in charge 0": {"HSE06": 1.29, "HISS": 1.4, "r²SCAN": 1.45}, "at the valence edge": {"HSE06": -0.5, "HISS": -0.59, "r²SCAN": 0.1}, "at mid-gap": {"HSE06": 0.07, "HISS": 0.11, "r²SCAN": 0.47}, "at the conduction edge": {"HSE06": 0.63, "HISS": 0.82, "r²SCAN": 0.85}}}, "reaction_energy_at_mid-gap_eV": {"exchanging atoms with orthorhombic S₈ and H₂ molecules": {"HSE06": 1.28, "HISS": 1.12, "r²SCAN": 0.97}, "from H₂S, giving off 1/2 H₂": {"HSE06": 1.71, "HISS": 1.62, "r²SCAN": 1.25}}, "effect on the gap of Si": {"bare, it has the charge +1 across the gap, as a fixed charge or an ionised donor; with the passivant, it is neutral across the gap": ["HSE06", "HISS", "r²SCAN"]}, "lowest_held_charges_as_the_Fermi_level_rises_through_that_gap": {"bare": {"HSE06": ["+1"], "HISS": ["+1"], "TASK": ["+1"], "r²SCAN": ["+1"]}, "passivated": {"HSE06": ["0"], "HISS": ["0"], "r²SCAN": ["0"]}}, "charge_transition_levels_eV": {"bare": {"+1/0, which are never the lowest together in HSE06": {"HSE06": 1.79, "HISS": 1.99, "TASK": 1.58, "r²SCAN": 1.35}, "+1/−1": {"HSE06": 1.62, "HISS": 1.93, "TASK": 1.48, "r²SCAN": 1.27}}, "passivated": "No deep level was found."}, "agreement_of_the_functionals": {"spread_of_the_binding_energy_at_mid-gap": "0.40 eV, where HSE06's binding energy is 0.07 eV", "all_give_the_reaction_with_the_elements_one_sign": true, "all_give_one_effect_on_the_gap": true}, "bare_at_mid-gap_in_HSE06": [{"charge": "+1", "net_spin_moment_mu_B": 0, "atoms": [{"atom": "Si175", "bonds_angstrom": {"N151": 1.644, "O232": 1.66, "N160": 1.718, "N162": 1.849}, "bond_angles_degrees": [87.7, 91.8, 114.7, 114.8, 120.2, 121.2], "iao_charge": 1.61, "iao_charge_in_the_clean_stack": 1.38}], "new_bonds_angstrom": {"N162–Si175": 1.85}, "largest_move_of_a_host_atom_angstrom": {"within 5 Å": 0.67, "beyond": 0.11}, "included_correction_for_periodic_images_eV": 0.12}], "passivated_in_HSE06": [{"charge": "0", "net_spin_moment_mu_B": 0, "atoms": [{"atom": "S245", "bonds_angstrom": {"H246": 1.332, "Si175": 2.108}, "bond_angles_degrees": [92.3], "iao_charge": -0.24}, {"atom": "H246", "bonds_angstrom": {"S245": 1.332}, "iao_charge": 0.12}, {"atom": "Si175", "bonds_angstrom": {"O232": 1.686, "N151": 1.697, "N160": 1.763, "S245": 2.108}, "bond_angles_degrees": [88.6, 101.6, 108.9, 109.5, 123.6, 126.7], "iao_charge": 1.39, "iao_charge_in_the_clean_stack": 1.38}], "new_bonds_angstrom": {"Si175–S245": 2.11, "S245–H246": 1.33}, "largest_move_of_a_host_atom_angstrom": {"within 5 Å": 0.71, "beyond": 0.12}, "included_correction_for_periodic_images_eV": 0.0, "near_atoms_angstrom": {"S245": [-0.46, 0.63, 0.23], "H246": [0.7, 0.38, 0.84], "Si175": [-0.24, -1.01, -1.07], "O232": [1.23, -1.36, -0.32], "H172": [2.67, 0.19, -0.62], "N160": [-1.66, -2.05, -0.95], "Si198": [1.02, -2.48, 0.86], "N151": [0.0, -0.95, -2.75], "N144": [-0.58, -2.5, 1.61], "N171": [2.78, 1.15, -0.92], "O222": [-1.54, 1.09, -2.67], "O243": [-2.29, 2.32, -0.34], "O229": [-0.25, 2.51, 2.14], "Si192": [-1.13, -3.26, 0.15], "Si186": [-0.22, 0.57, -3.41], "O233": [2.78, 1.46, 1.72], "Si193": [-1.86, 2.46, -1.87], "Si187": [2.76, 2.33, 0.33], "N162": [0.52, -3.68, -0.27], "Si214": [-3.28, 1.88, 0.82], "Si195": [0.46, -2.08, -3.94]}}], "hydrogen's_vibrations_in_r²SCAN": {"charge": "0", "stretches_with_only_that_bond's_atoms_moving_per_cm": [{"bond": "S245–H246", "length_angstrom": 1.335, "with_H": {"harmonic": 2719, "anharmonic_fundamental": 2622}, "with_D": {"harmonic": 1953, "anharmonic_fundamental": 1902}}]}, "higher_forms_with_the_passivant": {"charge 0": {"r²SCAN": [{"eV_higher": 0.07, "net_spin_moment_mu_B": 0, "new_bonds_angstrom": {"Si175–S245": 2.09, "S245–H246": 1.34}}, {"eV_higher": 0.16, "net_spin_moment_mu_B": 0, "new_bonds_angstrom": {"Si175–S245": 2.08, "S245–H246": 1.34}}, {"eV_higher": 0.3, "net_spin_moment_mu_B": 0, "new_bonds_angstrom": {"Si175–S245": 2.09, "S245–H246": 1.32}}]}}, "charges_tried_and_not_held_with_the_passivant": {"r²SCAN": {"+1": "a hole lay in the stack's own filled states, wholly or in part"}}, "binding_energy_in_a_second_code_eV": {"about": "r²SCAN single points on the same structures, against a free SH radical, with both cells in charge 0 and no correction for their images.", "VASP 6.6.1": 1.43, "our DFT code": 1.45}, "run_times": ["r²SCAN relaxation in our DFT code, 10 runs (243 to 244 atoms): 43 to 287 s each on 16 vCPUs (AMD EPYC, Intel Xeon).", "search of the defect's forms with the learned potential PET-MAD, 3 runs (243 to 245 atoms): 242 to 508 s each on 16 vCPUs (AMD EPYC).", "r²SCAN single point with a search for lower states in our DFT code, 4 runs (243 to 244 atoms): 87 to 115 s each on 16 vCPUs (AMD EPYC).", "r²SCAN rough single points on the proposed forms in our DFT code, 5 runs (243 to 245 atoms): 39 to 137 s each on 16 vCPUs (AMD EPYC, AMD EPYC 9755, Intel Xeon).", "HSE06 relaxation in our DFT code (244 atoms): 251 s on 16 vCPUs (AMD EPYC).", "HSE06 single point with a search for lower states in our DFT code (244 atoms): 364 s on 32 vCPUs (AMD EPYC).", "HSE06 relaxation in our DFT code, 3 runs (243 atoms): 13 to 21 s each on one H200.", "HSE06 single point with a search for lower states in our DFT code, 3 runs (243 atoms): 30 to 39 s each on one H200.", "HISS single point with a search for lower states in our DFT code, 4 runs (243 to 244 atoms): 365 to 423 s each on 32 vCPUs (AMD EPYC).", "TASK single point with a search for lower states in our DFT code, 4 runs (243 to 244 atoms): 93 to 306 s each on 16 vCPUs (AMD EPYC, Intel Xeon).", "r²SCAN relaxation in our DFT code, 11 runs (245 atoms): 12 to 23 s each on one H100.", "relaxations with a learned potential, and not DFT, 2 runs (245 atoms): 4 to 11 s each on one shared H100.", "r²SCAN single point with a search for lower states in our DFT code, 2 runs (245 atoms): 11 to 12 s each on one H100.", "HSE06 relaxation in our DFT code (245 atoms): 17 s on one H100.", "HSE06 single point with a search for lower states in our DFT code (245 atoms): 31 s on one H100.", "HISS single point with a search for lower states in our DFT code (245 atoms): 45 s on one H100.", "r²SCAN displacements of hydrogen in our DFT code (245 atoms): 261 s on 16 vCPUs (Intel Xeon 6975P-C)."]}